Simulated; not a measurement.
{"formula": "Ti2Ta2Rh", "space_group": "I4/mmm", "property": "relaxed structure and formation energy", "method": {"name": "r²SCAN", "program": "dft", "known_error": "On alloys and other crystals with few anions or none in our tests, it missed measured formation enthalpies by 0.05 eV per atom and volumes by 1.5% on average. Its competing phases and elements may have used any of our builds. Put on one zero, their energies agreed within 0.13 meV per atom in nine of ten, but about one magnetic run in fifty ended in another state."}, "notes": ["A learned potential took the relaxation's first steps, and DFT finished it. No distortion of lower symmetry was looked for, except any that an order of spins or orbitals brings, so the crystal may be unstable against one.", "The values with spin–orbit coupling rest on a further run, with no atom moved. All the others leave it out.", "The hull is built from a list of measured and predicted phases of these elements, in the same method. Most of those were relaxed by a learned potential and then loosely by DFT, which in a few left the potential's cell as it was.", "In our tests the cohesive energies of 22 transition metals missed by 0.4 eV per atom on average, and a compound carries its elements' errors in proportion.", "The states at the Fermi level are averaged over about 0.1 eV.", "The formation energy is relative to ω-Ti (lower in r²SCAN than its usual form), bcc Ta and fcc Rh.", "Our list of phases has no other structure of this formula, so none was compared."], "structure": {"cell": {"a": 3.161, "c": 16.385}, "sites": [["Ti", "4e", 0, 0, 0.4058], ["Ta", "4e", 0, 0, 0.1984], ["Rh", "2a", 0, 0, 0]], "relaxed_in": "r²SCAN", "before_relaxation": {"source": "a calculated one from the Alexandria database", "space_group": "I4/mmm", "cell": {"a": 3.187, "c": 16.336}, "sites": [["Ti", "4e", 0, 0, 0.4052], ["Ta", "4e", 0, 0, 0.1987], ["Rh", "2a", 0, 0, 0]]}}, "values": {"formation_energy_eV_per_atom": -0.351, "energy_above_hull_meV_per_atom": 53, "cohesive_energy_eV_per_atom": 6.5, "band_gap_eV": 0.0, "states_at_fermi_level_per_eV_per_atom": 0.98, "unenhanced_sommerfeld_coefficient_mJ_per_K2_per_mol_of_atoms": 2.3, "density_g_per_cm3": 11.37, "volume_Å3_per_atom": 16.37, "magnetic_order": "none", "formation_energy_with_spin_orbit_eV_per_atom": -0.356, "band_gap_with_spin_orbit_eV": 0.0, "states_at_fermi_level_with_spin_orbit_per_eV_per_atom": 1.01, "dimensions_of_bonding": 3, "is_polar": false, "nearest_neighbours_Å": {"Ti–Rh": 2.72, "Ta–Ta": 2.8}, "neighbours": {"Ti": "4 Rh at 2.72 Å, 5 Ta (4 at 2.81 and 1 at 3.40 Å) and 5 Ti (1 at 3.09 and 4 at 3.16 Å)", "Ta": "8 Ta (4 at 2.80 and 4 at 3.16 Å), 5 Ti (4 at 2.81 and 1 at 3.40 Å) and 1 Rh at 3.25 Å", "Rh": "8 Ti at 2.72 Å, 4 Rh at 3.16 Å and 2 Ta at 3.25 Å"}, "lowest_mixture_of_other_formulas": [{"formula": "Ti2Rh", "space_group": "I4/mmm", "share_of_atoms": 0.6, "formation_energy_eV_per_atom": -0.667, "structure_is_from": "the Materials Project"}, {"formula": "Ta", "space_group": "P-42_1m", "share_of_atoms": 0.4, "formation_energy_eV_per_atom": -0.01, "lies_below_the_elements_reference": true, "structure_is_from": "the Materials Project"}], "energy_above_that_mixture_meV_per_atom": 53}, "notes_on_the_results": {"notes": ["No lower state came from starting with parallel or opposed spins."]}, "run_times": {"relaxation_and_ground_state": ["The learned potential PET-MAD, first guess at the structure, which DFT may not use (5 atoms): 15 s on 4 vCPUs (AMD EPYC).", "r²SCAN single point, 17 runs: from 6 s (5 atoms, 512 k-points, light settings) to 30 s (10 atoms, 256 k-points, spin-polarised, light settings) on 4 vCPUs, summing to 3.5 min.", "r²SCAN single point (10 atoms, 288 k-points, spin-polarised, light settings): 7 s on 16 vCPUs (AMD EPYC).", "r²SCAN relaxation, 2 runs (5 atoms): 14 s (576 k-points, 6 steps) and 20 s (1,024 k-points, 5 steps) on 4 vCPUs (Intel Xeon).", "r²SCAN single point with band energies (5 atoms, 675 k-points, bands at 255 k-points): 15 s on 4 vCPUs (Intel Xeon).", "r²SCAN single point with density of states (5 atoms, 243 k-points, 1,944-point k-mesh for the density of states): 15 s on 4 vCPUs (Intel Xeon).", "r²SCAN+SOC single point with density of states (5 atoms, 243 k-points, 1,944-point k-mesh for the density of states): 10 s on 16 vCPUs (AMD EPYC).", "Together these used 24 vCPU-minutes."]}}